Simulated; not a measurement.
{"formula": "Cs2Mg3SiAs4", "space_group": "C222", "property": "electric field gradients and quadrupole couplings", "method": {"name": "r²SCAN+rVV10", "program": "dft", "known_error": "In our tests on 74 crystals, 83 quadrupole couplings of various elements lay typically 10% from the measured ones, and within 25% four times in five, though small ones can be far off."}, "notes": ["The gradients are for atoms at rest. Vzz is the tensor's principal value of largest size. A coupling is the size of eQVzz/h, for the isotope's tabulated quadrupole moment Q (Stone, IAEA, INDC(NDS)-0833, 2021). A site's number counts its element's sites in the structure's order.", "The remaining notes are on the crystal's structure and ground state.", "The gap in r²SCAN+rVV10 is typically 20 to 30% too narrow, by our tests."], "structure": {"cell": {"a": 6.118, "b": 14.955, "c": 6.108}, "sites": [["Cs", "4k", 0.25, 0.25, 0.2446], ["Mg", "2a", 0, 0, 0], ["Mg", "2b", 0, 0.5, 0], ["Mg", "2c", 0.5, 0, 0.5], ["Si", "2d", 0, 0, 0.5], ["As", "8l", 0.2269, 0.0967, 0.7265]], "relaxed_in": "r²SCAN+rVV10", "starting_structure": "a calculated one, made by putting other elements into a structure from the Materials Project or the Crystallography Open Database and relaxing it with the learned potential PET-OMat"}, "values": {"sites": {"Cs": {"Vzz_1e21_V_per_m2": -5.33, "asymmetry": 0.56, "isotope": "133Cs", "quadrupole_coupling_size_MHz": 0.442, "highest_NQR_line_MHz": 0.092}, "Mg1": {"Vzz_1e21_V_per_m2": -0.29, "asymmetry": 0.47, "isotope": "25Mg", "quadrupole_coupling_size_MHz": 1.38, "highest_NQR_line_MHz": 0.399}, "Mg2": {"Vzz_1e21_V_per_m2": 1.58, "asymmetry": 0.0, "isotope": "25Mg", "quadrupole_coupling_size_MHz": 7.58, "highest_NQR_line_MHz": 2.28}, "Mg3": {"Vzz_1e21_V_per_m2": -0.29, "asymmetry": 0.5, "isotope": "25Mg", "quadrupole_coupling_size_MHz": 1.38, "highest_NQR_line_MHz": 0.397}, "Si": {"Vzz_1e21_V_per_m2": 0.128, "asymmetry": 0.08}, "As": {"Vzz_1e21_V_per_m2": 17.5, "asymmetry": 0.36, "Vzz_axis": "towards a neighbouring Si", "isotope": "75As", "quadrupole_coupling_size_MHz": 132, "highest_NQR_line_MHz": 67.3}}}, "ground_state": {"method": "r²SCAN+rVV10", "program": "dft", "energy_above_hull_meV_per_atom": 0, "magnetic_order": "none"}, "notes_on_the_results": {"notes": ["By Löwdin's projections, As's p orbital along the axis of Vzz holds 1.17 electrons, and the two across it 1.57 each on average. These counts move charge from anions to cations, so they compare only between sites with like neighbours, and to about 0.03 electron. In our tests such counts followed large changes of a gradient, but not always those of about 10%."]}, "run_times": {"this_property": ["r²SCAN+rVV10 single point with electric field gradients (10 atoms, 144 k-points): 39 s on 4 vCPUs (Intel Xeon).", "r²SCAN+rVV10 single point (10 atoms, 144 k-points): 52 s on 4 vCPUs (Intel Xeon).", "Together these used 6.1 vCPU-minutes."]}}